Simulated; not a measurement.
{"formula": "NaYSn2Br8", "space_group": "P2/m", "property": "electric field gradients and quadrupole couplings", "method": {"name": "r²SCAN+rVV10", "program": "our DFT code", "known_error": "In our tests on 74 crystals, 83 quadrupole couplings of various elements lay typically 10% from the measured ones, and within 25% four times in five, though small ones can be far off."}, "notes": ["The gradients are for atoms at rest. Vzz is the tensor's principal value of largest size. A coupling is the size of eQVzz/h, for the isotope's tabulated quadrupole moment Q (Stone, IAEA, INDC(NDS)-0833, 2021). A site's number counts its element's sites in the structure's order.", "Spin–orbit coupling is left out, which can move the gradients at and beside Sn. In our tests it moved some heavy elements' by next to nothing, and Bi's in Bi₂Se₃ by over half.", "The remaining notes are on the crystal's structure and ground state.", "The gap of a halide in r²SCAN+rVV10 is typically 25 to 35% too narrow, by our tests."], "caution": "Some of these results are doubtful; see the notes after them.", "values": {"sites": {"Na": {"Vzz_1e21_V_per_m2": 0.43, "asymmetry": 0.5, "isotope": "23Na", "quadrupole_coupling_size_MHz": 1.09, "highest_NQR_line_MHz": 0.566}, "Y": {"Vzz_1e21_V_per_m2": 1.0, "asymmetry": 0.36}, "Sn": {"Vzz_1e21_V_per_m2": -3.32, "asymmetry": 0.91}, "Br1": {"Vzz_1e21_V_per_m2": -19.5, "asymmetry": 0.01, "Vzz_axis": "at 88° to its shortest bond (to Sn)", "isotope": "79Br", "quadrupole_coupling_size_MHz": 145, "highest_NQR_line_MHz": 72.6}, "Br2": {"Vzz_1e21_V_per_m2": -14.3, "asymmetry": 0.75, "Vzz_axis": "at 78° to its shortest bond (to Y)", "isotope": "79Br", "quadrupole_coupling_size_MHz": 107, "highest_NQR_line_MHz": 58.1}, "Br3": {"Vzz_1e21_V_per_m2": 15.0, "asymmetry": 0.74, "Vzz_axis": "at 32° to its shortest bond (to Y)", "isotope": "79Br", "quadrupole_coupling_size_MHz": 112, "highest_NQR_line_MHz": 61.0}}}, "structure": {"cell": {"a": 6.612, "b": 8.498, "c": 7.056, "beta": 91.14}, "sites": [["Na", "1a", 0, 0, 0], ["Y", "1b", 0, 0.5, 0], ["Sn", "2l", 0.5, 0.2453, 0.5], ["Br", "2m", 0.2561, 0, 0.65], ["Br", "2n", 0.2224, 0.5, 0.6689], ["Br", "4o", 0.2466, 0.2585, 0.1453]], "relaxed_in": "r²SCAN+rVV10", "starting_structure": "a calculated one from the Alexandria database"}, "ground_state": {"method": "r²SCAN+rVV10", "program": "our DFT code", "energy_above_hull_meV_per_atom": 37, "magnetic_order": "none"}, "repeats": [{"of": "a calculation of field gradients", "report": ["Electric field gradients at Br, by VASP in r²SCAN+rVV10, for the crystal at rest. Vzz is the tensor's principal value of largest size, in 10²¹ V/m², and η its asymmetry. C_Q is the size of eQVzz/h, for ⁷⁹Br, which has spin 3/2 and Q = +308.7 mb. Every atom is held where it was in our DFT code's calculation of the field gradients.", "Br1: Vzz = −19.0 at 88° to its shortest bond (to Sn) and η = 0.02, so ⁷⁹Br has C_Q = 141 MHz and its NQR line at 70.7 MHz.", "Br2: Vzz = −14.0 at 78° to its shortest bond (to Y) and η = 0.76, so ⁷⁹Br has C_Q = 105 MHz and its NQR line at 57.1 MHz.", "Br3: Vzz = +14.7 at 32° to its shortest bond (to Y) and η = 0.75, so ⁷⁹Br has C_Q = 110 MHz and its NQR line at 59.8 MHz.", "Of these sites Br1 counts, since its gradient is the largest.", "Vzz at other sites: Na +0.45, Y +0.94, Sn −3.30 (with η = 0.87, so of unsure sign).", "Spin–orbit coupling is left out, which can move the gradients at and beside Sn.", "In our tests in r²SCAN, gradients of over 10²¹ V/m² differed between the two codes by 2.5% in the median, and by 14% or more at one site in ten.", "The number of sites follows from the structure, which the repeat holds, so it isn't checked."]}], "notes_on_the_results": {"notes": ["By Löwdin's projections, Br1's p orbital along the axis of Vzz holds 1.93 electrons, and the two across it 1.73 each on average; Br2's p orbital along the axis of Vzz holds 1.90 electrons, and the two across it 1.75 each on average; Br3's p orbital along the axis of Vzz holds 1.71 electrons, and the two across it 1.88 each on average. These counts move charge from anions to cations, so they compare only between sites with like neighbours, and to about 0.03 electron. In our tests such counts followed large changes of a gradient, but not always those of about 10%.", "Where the asymmetry is near 1, Vzz's sign and axis say little."]}, "run_times": {"this_property": ["Our DFT code, r²SCAN+rVV10 single point with electric field gradients (12 atoms, 96 k-points): 14 s on 16 vCPUs (Intel Xeon).", "Our DFT code, r²SCAN+rVV10 single point (12 atoms, 96 k-points): 14 s on 16 vCPUs (Intel Xeon).", "Together these used 7.5 vCPU-minutes."]}}